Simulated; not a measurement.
{"formula": "CaB6", "space_group": "Pm-3m", "property": "the elastic constants, and the bulk, shear and Young's moduli", "method": {"name": "small strains, starting from the crystal as relaxed in BEEF-vdW", "program": "VASP 6.6.1", "run_in": "BEEF-vdW", "as_run": ["VASP strained the relaxed crystal, in BEEF-vdW."], "in_general": "The cell is strained slightly along each independent direction, its atoms are relaxed, and the elastic constants are read from the stresses, in the ground state's own method and magnetic order. The moduli are Hill's means for a dense polycrystal at 0 K. They say how a perfect crystal gives at first, and nothing of when it yields or breaks. Our DFT code, VASP or ABINIT gives the forces and stresses, and our own scripts fit the constants to them. Outside our DFT code they also relax the atoms, and they correct VASP's stress for its cutoff."}, "notes": ["VASP strained the relaxed crystal, in BEEF-vdW."], "caution": "Some of these results are doubtful; see the notes after them.", "values": {"bulk_modulus_in_GPa": 148, "shear_modulus_in_GPa": 85, "Young's_modulus_in_GPa": 213}, "structure": {"cell": {"a": 4.152}, "sites": [["Ca", "1a", 0, 0, 0], ["B", "6f", 0.2015, 0.5, 0.5]], "relaxed_in": "BEEF-vdW", "starting_structure": "a measured one from the Crystallography Open Database"}, "notes_on_the_results": {"notes": ["Elastic constants in GPa (atoms relaxed under strains of about 2%): C₁₁ = 430, C₁₂ = 7.3, C₄₄ = 40.9.", "A polycrystal, by Hill's mean: bulk modulus 148 GPa, shear modulus 84.7 GPa, Young's modulus 213 GPa, Poisson's ratio 0.26. The crystal is so anisotropic that the mean is only a rough guide, since Reuss's and Voigt's bounds put the shear modulus between 60.4 and 109 GPa."]}, "run_times": {"this_calculation": ["The learned potential PET-OMat, finite-difference Hessian to precondition DFT's relaxation, 2 runs (7 atoms): 13 to 15 s each on 4 vCPUs (Intel Xeon).", "VASP, BEEF-vdW relaxation in a fixed cell for the elastic constants, 2 runs (7 atoms, 16×16×16 k-mesh, 3 steps): 3.9 to 8.4 min each on 16 vCPUs (AMD EPYC).", "Together these used 3.3 vCPU-hours."]}}